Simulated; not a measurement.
{"material": "amorphous Zr₈₀Mg₁₂Sr₈ oxynitride with 6% N", "nominal_atomic_percent": {"Mg": 4.37, "N": 3.82, "O": 59.79, "Sr": 2.91, "Zr": 29.12}, "how_its_cells_were_made": "The learned potential PET-MAD-S 1.6 cooled 6 melts of about 102 atoms (starting temperature 3700 to 4400 K) at 87 to 730 K/ps, with its pressure corrected to DFT's, to 45% of their starting temperature, and then to 300 K in a few ps. VASP, in r²SCAN+rVV10 without spin, then relaxed each glass's atoms and volume at 0 K. Springs kept the hot anions from pairing. So fast a quench leaves more disorder than a real glass has, and the composition may really crystallise or unmix.", "cell": "Number 5 of 6. One cell's values scatter about the glass's.", "atoms_in_the_cell": {"Mg": 5, "N": 4, "O": 62, "Sr": 3, "Zr": 30}, "structure": {"method": "A learned potential's quench, last relaxed in r²SCAN+rVV10 by our DFT code.", "cubic_cell_side_angstrom": 10.919, "positions_angstrom": {"Mg": [[8.6, 7.84, 3.28], [5.49, 6.84, 10.71], [6.36, 2.86, 0.83], [5.19, 2.59, 3.5], [0.53, 1.63, 2.6]], "N": [[3.34, 7.35, 5.2], [1.78, 8.02, 1.56], [0.29, 6.28, 4.24], [0.08, 9.32, 10.77]], "O": [[7.54, 9.51, 2.96], [8.41, 5.73, 8.01], [10.45, 4.17, 6.93], [2.14, 9.84, 8.93], [0.65, 1.82, 6.53], [5.06, 9.11, 7.37], [0.97, 0.44, 4.03], [4.97, 1.99, 10.8], [1.84, 3.8, 4.91], [6.46, 7.98, 9.4], [7.58, 8.24, 5.84], [5.96, 6.34, 6.7], [8.56, 0.31, 10.19], [5.17, 4.61, 4.41], [2.78, 5.45, 3.03], [7.44, 3.73, 10.36], [5.07, 3.89, 1.94], [5.72, 10.08, 4.77], [7.87, 6.11, 3.58], [7.89, 3.67, 6.13], [7.19, 10.8, 6.86], [10.46, 5.06, 1.51], [6.13, 3.36, 8.16], [6.66, 1.4, 2.25], [6.1, 9.79, 0.45], [4.03, 9.51, 2.66], [5.0, 0.69, 8.47], [1.77, 8.91, 3.97], [8.96, 2.06, 7.84], [3.73, 10.77, 10.84], [9.56, 6.58, 10.27], [1.2, 1.55, 10.46], [10.75, 0.06, 8.62], [9.91, 0.19, 2.07], [3.89, 8.21, 10.16], [5.47, 7.37, 3.63], [7.79, 3.8, 2.08], [3.84, 4.25, 6.89], [9.89, 7.93, 1.87], [9.82, 9.06, 4.3], [10.08, 2.4, 0.98], [5.43, 2.13, 5.48], [8.32, 1.28, 4.41], [4.52, 6.57, 1.47], [7.14, 6.31, 0.89], [1.05, 7.15, 9.36], [8.9, 8.93, 8.47], [9.87, 4.13, 9.76], [1.33, 4.37, 8.89], [1.69, 10.9, 1.62], [2.75, 2.06, 8.02], [3.21, 0.1, 5.92], [10.23, 2.98, 3.8], [1.77, 5.84, 6.67], [1.01, 9.36, 6.74], [10.46, 7.24, 7.12], [9.59, 0.13, 6.22], [1.74, 3.03, 1.88], [3.94, 1.22, 2.8], [1.68, 5.4, 0.38], [4.56, 5.14, 10.07], [2.93, 3.24, 10.61]], "Sr": [[8.29, 8.73, 0.13], [3.35, 6.5, 8.42], [9.11, 5.71, 5.5]], "Zr": [[1.71, 0.29, 7.45], [10.46, 0.42, 10.85], [3.24, 5.26, 5.11], [8.18, 10.15, 5.01], [5.34, 8.04, 5.56], [8.66, 4.97, 0.52], [8.67, 2.03, 2.55], [2.25, 9.39, 0.08], [3.31, 7.61, 2.96], [7.49, 7.51, 7.77], [1.1, 7.59, 5.59], [10.7, 5.68, 8.46], [0.74, 4.64, 3.27], [9.65, 2.16, 5.83], [0.14, 8.84, 8.55], [2.78, 10.77, 3.94], [0.17, 9.44, 2.67], [0.75, 3.53, 10.84], [5.24, 0.33, 6.48], [0.31, 6.98, 0.57], [1.61, 3.56, 7.02], [6.19, 5.69, 2.71], [8.72, 0.09, 8.17], [3.53, 4.85, 0.93], [3.09, 1.51, 0.86], [5.91, 4.0, 6.23], [4.38, 2.79, 9.1], [5.04, 9.73, 9.54], [8.17, 3.72, 8.48], [5.88, 10.37, 2.34]]}}, "density": {"method": "The volume that VASP's r²SCAN+rVV10 gave after the learned potential's quench.", "known_error": "It was 4% from the measured density (root mean square) in 45 oxide glasses and dense films.", "g_per_cm3": 5.32}, "thermal_conductivity": {"method": "Calculated by the harmonic theory of Allen and Feldman, in r²SCAN+rVV10 without spin, by our plane-wave PAW DFT code. That relaxed the cell's atoms again at its volume, to 0.003 eV/Å, and found its force constants by perturbation theory, at 500 eV and Γ. They were interpolated to 4×4×4 wavevectors, with the long-ranged forces of the Born charges. A mode's diffusivity sums its couplings to the others by the heat flux, and we gave that sum's delta function a Gaussian's standard deviation of 1.1 meV, which is four spacings of the lower half of the modes. The modes have Bose–Einstein statistics, and the structure is frozen at every temperature. Anharmonicity, the long free paths of sound waves, any electrons' heat and a film's interfaces are left out.", "known_error": "It usually reads low, and it failed its check on films. For about 55 bulk oxide glasses at room temperature, it gave a median 0.8 of the measured value, and 0.65 to 1.1 for eight in ten. About a quarter of those were measured as diffusivities, which we multiplied by our own heat capacities. For 19 oxide and nitride films the median was 0.8 too, but that range was 0.5 to 1.6, and it predicted the changes between one laboratory's films no better than assuming none. In–Zn and In–Ga–Zn oxides read 0.45 to 0.75, and no oxide of Hf or Zr could be checked. Other temperatures are nearly unchecked, and the cold values can be much lower still, as Si₃N₄'s was at 100 K.", "at_300_k_w_per_m_k": 1.02, "along_x_y_and_z_at_300_k_w_per_m_k": [1.01, 1.04, 1.01], "by_temperature_w_per_m_k": {"100 K": 0.496, "150 K": 0.706, "200 K": 0.852, "250 K": 0.951, "300 K": 1.02, "400 K": 1.1, "500 K": 1.14, "600 K": 1.17}}, "dielectric_response": {"method": "Perturbation theory in r²SCAN+rVV10 by our DFT code, on a shifted 2×2×2 mesh, with the ions' part from the harmonic modes at Γ. One soft mode can dominate that part in a cell.", "known_error": "These weren't themselves checked against measurements. In 356 oxide cells both constants were a median 2% above those of a method in VASP, whose static constant erred by about 25% against measured oxides. That one was 1.6 to 1.8 times too high for five of nine films with much La or Zr, and only 0.4 to 0.6 of the four highest measured constants, those of Nb₂O₅, SrTa₂O₆, LaLuO₃ and a bismuth borate.", "electronic_dielectric_constant": 4.7, "static_dielectric_constant": 28.1, "mean_born_charges_e": {"Mg": 2.19, "N": -3.12, "O": -2.55, "Sr": 2.57, "Zr": 5.06}}, "notes_on_the_results": {"remarks": ["1 of the 6 melts showed Bragg peaks at first, and ended amorphous only when cooled again, faster."]}, "run_times": ["r²SCAN+rVV10 relaxation, perturbation theory with a field and Allen–Feldman sums in our DFT code (104 atoms): 628 s on 16 vCPUs (AMD EPYC)."]}